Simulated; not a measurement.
{"formula": "CaIrTeO6", "space_group": "P-31c", "property": "altermagnetism and spin splitting", "method": {"name": "r²SCAN", "program": "dft", "known_error": "Its classing of a given order agreed with a second analysis for all 137 antiferromagnets in our tests, so it is as sure as the calculated order and structure."}, "notes": ["These values belong to the calculated collinear order, which may well not be the real one, and another order would have others.", "The values leave out spin–orbit coupling.", "The remaining notes are on the crystal's structure and ground state.", "The magnetic orders were compared without spin–orbit coupling, which is strong on Ir, and can change which is lowest.", "r²SCAN can choose the wrong magnetic order, or give one to a crystal that really has none."], "caution": "The crystal's structure or ground state is in some doubt; see the notes after the results.", "structure": {"cell": {"a": 5.228, "c": 9.957}, "sites": [["Ca", "2b", 0, 0, 0], ["Ir", "2c", "1/3", "2/3", 0.25], ["Te", "2d", "2/3", "1/3", 0.25], ["O", "12i", 0.0069, 0.3674, 0.6434]], "relaxed_in": "r²SCAN", "starting_structure": "a calculated one from the Alexandria database"}, "values": {"is_altermagnet": false, "largest_spin_moment_within_a_sphere_μB": 0.46}, "ground_state": {"method": "r²SCAN", "program": "dft", "energy_above_hull_meV_per_atom": 33, "magnetic_order": "antiferromagnetic", "kind_of_order_is_decided_in_this_method": false}, "notes_on_the_results": {"notes": ["In the calculated order, spins are parallel out to 5.23 Å, and opposed in all of the Ir–Ir pairs at 5.82 Å and in all at 7.83 Å. The real crystal's pattern can be another.", "It isn't an altermagnet, since an inversion takes one spin's atoms to the other's, which makes the two spins' bands the same at every k-point. None of the orders that were searched is one.", "The remaining notes are on the crystal's structure and ground state.", "The magnetic order is undecided, since the lowest states are too close to rank with confidence.", "The gap depends on the order: in r²SCAN and on the same k-points, another state, with a net moment of 1.0 μB per formula unit, has a gap that is 0.12 eV narrower.", "A distortion to a lower symmetry strains the crystal by up to 1.3% and shifts atoms by up to 0.05 Å, which is averaged out in the structure that is given.", "Without a U, the gap in r²SCAN of a compound with moments on an open d shell can be several times too narrow."]}}